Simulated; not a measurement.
{"formula": "Ba6Y2Fe4O15", "space_group": "P2/c", "property": "band gap and magnetic moments under pressure", "method": {"name": "r²SCAN+U (U = 2.5 eV on Fe), from cells of slightly less and more volume with the shape and atoms relaxed, at 0 K", "program": "dft", "known_error": "In our tests of r²SCAN on nine mostly stiff crystals without moments, the gap's dE/d ln V was on average 1.0 eV from the measured one and its dE/dP 7 meV per GPa, though a soft crystal's error per GPa can be many times that, and those tests say nothing of a magnet's slopes."}, "notes": ["The remaining notes are on the crystal's structure and ground state.", "In our tests on oxides, the gap in r²SCAN with a U missed measured ones by 0.5 eV on average, and was about as often too wide as too narrow.", "r²SCAN+U can choose the wrong magnetic order, or give one to a crystal that really has none."], "values": {"gap_slope_with_pressure_meV_per_GPa": -11.3, "gap_slope_with_log_volume_eV": 1.05, "least_direct_gap_slope_with_log_volume_eV": 1.05, "log_moment_slope_with_log_volume": 0.07, "hydrostatic_bulk_modulus_GPa": 92.9}, "structure": {"cell": {"a": 8.047, "b": 5.989, "c": 18.468, "beta": 91.18}, "sites": [["Ba", "2e", 0, 0.2137, 0.25], ["Ba", "2f", 0.5, 0.1651, 0.25], ["Ba", "4g", 0.0252, 0.2512, 0.5892], ["Ba", "4g", 0.4982, 0.2539, 0.5773], ["Y", "4g", 0.2461, 0.2473, 0.409], ["Fe", "4g", 0.2301, 0.2797, 0.7653], ["Fe", "4g", 0.2452, 0.2453, 0.0601], ["O", "2e", 0, 0.7048, 0.25], ["O", "4g", 0.0417, 0.2678, 0.1094], ["O", "4g", 0.2309, 0.4809, 0.991], ["O", "4g", 0.2326, 0.016, 0.5033], ["O", "4g", 0.2519, 0.0607, 0.8391], ["O", "4g", 0.2744, 0.4391, 0.3049], ["O", "4g", 0.3067, 0.1616, 0.6802], ["O", "4g", 0.4715, 0.2584, 0.0891]], "relaxed_in": "r²SCAN+U (U = 2.5 eV on Fe)", "starting_structure": "a calculated one from the Materials Project"}, "ground_state": {"method": "r²SCAN+U", "program": "dft", "energy_above_hull_meV_per_atom": 0, "band_gap_eV": 2.99, "magnetic_order": "antiferromagnetic"}, "notes_on_the_results": {"notes": ["With 2% less and more volume (steps of 0.02 in ln V), and the shape and atoms relaxed, in the same magnetic order, the pressure changes by +1.93 and −1.79 GPa, which is a bulk modulus of 92.9 GPa. Each 1% of volume changes a by 0.27%, b by 0.34% and c by 0.39%, and the angles too.", "The r²SCAN+U gap changes by −23 meV when squeezed and by +19 meV when stretched, so dE/d ln V is 1.05 eV and dE/dP is −11.3 meV per GPa.", "The gap stays direct, so the least direct gap has nearly the same slope.", "The integral of the spin density's size, which is 0.73 μB per atom, changes by −0.15% when squeezed and by +0.14% when stretched, so d ln m/d ln V is 0.07."]}, "run_times": {"this_property": ["r²SCAN+U relaxation in a fixed cell, 7 runs (108 atoms, 24 k-points, spin-polarised): from 1.9 min (3 steps) to 4.3 min (6 steps) on 16 vCPUs (AMD EPYC), summing to 20 min.", "r²SCAN+U single point with band energies, 3 runs (108 atoms, 24 k-points, bands at 14 k-points, spin-polarised): 2.0 to 2.4 min each on 16 vCPUs (AMD EPYC), summing to 6.7 min.", "Together these used 7.2 vCPU-hours."]}}